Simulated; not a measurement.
{"material": "amorphous Al₈₉Nb₁₁ oxide", "family": "amorphous high-κ oxides", "design": {"base": "Al", "second": "Nb", "second_percent": 11, "third": null, "third_percent": 0, "fourth": null, "fourth_percent": 0, "nitrogen": 0}, "nominal_atomic_percent": {"Al": 34.1, "Nb": 4.21, "O": 61.69}, "method": "The learned potential PET-MAD-S 1.6 cooled 6 melts of about 99 atoms (starting temperature 3100 to 3500 K) at 68 to 76 K/ps, with its pressure corrected to DFT's, to 45% of their starting temperature, and then to 300 K in a few ps. r²SCAN+rVV10 then relaxed each glass's atoms and volume at 0 K. Springs kept the hot anions from pairing. So fast a quench leaves more disorder than a real glass has, and the composition may really crystallise or unmix. VASP then calculated the cells in r²SCAN+rVV10 at one k-point, without spin. A cell counts as relaxed if no force is over 0.15 eV/Å. A learned potential proposes how the ions follow a strain or a field, and directions in which it slides are pinned. That can leave one cell's modulus a fifth too high. The moduli are Voigt's averages, an upper bound. Neighbours are counted within 1.32 times the cation's usual distance to its three nearest anions, and their means are over the cations. The mean bond length averages each kind of bond's median. The formation energy is from the elements' crystals and molecules, whose runs had their own cutoff and k-meshes, with no correction. The electrons' responses are plain r²SCAN's. The spectrum is of independent electrons on a finer mesh, with the empty bands raised by HSE06's shift. Tauc's line is fitted where α is 30,000 to 200,000 per cm, and no gap is given where it ends well below the cells' lowest transitions. The index is at 633 nm, from ε∞ in a finite field, with that spectrum's dispersion.", "check_against_measurements": {"summary": "Against measurements on dense films and bulk glasses of oxides and oxynitrides, this method's mean error, and its root-mean-square error in a change, were: density 1% low and 5% (45 cases); Young's modulus 18% low and 21% (29 cases); index 1% high and 3% (34 cases); dielectric constant κ 3% low and 37% (76 cases); Tauc gap 13% low and 23% (31 cases, and 1 with no value). Over amorphous materials of all sorts, they were 1% high and 2% for 50 bond lengths, and 1% high and 13% for 53 coordination numbers. No formation energy or thermal conductivity was compared.", "properties": {"density": {"bar": "met", "least_change_taken_as_resolved": "12%"}, "Young's modulus": {"bar": "missed, with an error in a change of 21% (23% among films), against a bar of 11% and 64% for predicting no change", "least_change_taken_as_resolved": "26%"}, "refractive index": {"bar": "missed, with an error in a change of 4.1% among films, against a bar of 3.5% and 19% for predicting no change", "least_change_taken_as_resolved": "7%"}, "dielectric constant κ": {"bar": "missed, with an error in a change of 37% (45% among films), against a bar of 15% and 90% for predicting no change", "least_change_taken_as_resolved": "57%"}, "Tauc gap": {"bar": "missed, with an error in a change of 23%, against a bar of 9% and 39% for predicting no change", "least_change_taken_as_resolved": "26%"}, "mean bond length": {"bar": "missed, with an error in a change of 2.7% among films, against a bar of 2% and 22% for predicting no change", "least_change_taken_as_resolved": "4%"}, "mean coordination number": {"bar": "missed, with an error in a change of 13% (15% among films), against a bar of 10% and 69% for predicting no change", "least_change_taken_as_resolved": "17%"}}}, "density_g_per_cm3": {"mean": 3.474, "standard_error": 0.02, "cells": 6}, "youngs_modulus_gpa": {"mean": 153.82, "standard_error": 3.244, "cells": 6}, "refractive_index": {"mean": 1.773, "standard_error": 0.009, "cells": 4}, "static_dielectric_constant": {"mean": 10.177, "standard_error": 0.519, "cells": 4}, "tauc_gap_ev": {"mean": 4.462, "standard_error": 0.051, "cells": 4}, "mean_coordination": {"mean": 4.737, "standard_error": 0.037, "cells": 6}, "mean_bond_length_angstrom": {"mean": 1.834, "standard_error": 0.003, "cells": 6}, "formation_energy_ev_per_atom": {"mean": -3.174, "standard_error": 0.006, "cells": 6}, "reuss_lower_bound_on_youngs_modulus_gpa": 144.788, "neighbours": {"Al": {"O": {"number": 4.611, "median_distance_angstrom": 1.808}}, "Nb": {"O": {"number": 5.76, "median_distance_angstrom": 2.003}}, "O": {"Al": {"number": 2.55, "median_distance_angstrom": 1.808}, "Nb": {"number": 0.392, "median_distance_angstrom": 2.003}}}, "spectrum": {"note": "Near and below the gap it includes the defect states that so fast a quench leaves.", "photon_energy_ev": [3.5, 4.0, 4.5, 5.0, 5.5, 6.0, 6.5, 7.0, 7.5], "epsilon_2": [0.0, 0.0, 0.025, 0.131, 0.543, 1.065, 1.412, 1.441, 1.444]}, "notes_on_the_results": {"remarks": ["HSE06's highest filled and lowest empty levels at Γ, which may be a defect's, lie 4.19, 4.38, 4.65, 4.56 eV apart in the cells. It puts the six levels on each side of the gap 1.19 eV further apart, on average, than r²SCAN does.", "Tauc's line is fitted to the cells' mean r²SCAN spectrum of independent electrons, raised by that much, where α is 30,000 to 200,000 cm⁻¹. α first reaches 10,000 cm⁻¹ at 4.85 eV and 100,000 cm⁻¹ at 5.70 eV.", "The cells' own indices are 1.756, 1.786, 1.762, 1.790, and those cells' mean density is 3.485 g/cm³."]}, "run_times": ["melt and quench on the learned potential PET-MAD-S 1.6 (with VASP's single points, to correct its pressure), 6 runs (99 to 100 atoms): 4,561 to 4,673 s each on 4 vCPUs (AMD EPYC).", "r²SCAN+rVV10 relaxation in VASP, 6 runs (99 to 100 atoms): 214 to 415 s each on 16 vCPUs (AMD EPYC, Intel Xeon).", "r²SCAN response to a field in VASP, 4 runs (99 to 100 atoms): 583 to 1,264 s each on 16 vCPUs (AMD EPYC, Intel Xeon).", "r²SCAN+rVV10 force constants in VASP, 4 runs (99 to 100 atoms): 348 to 548 s each on 16 vCPUs (AMD EPYC, Intel Xeon).", "r²SCAN+rVV10 elastic constants in VASP, 6 runs (99 to 100 atoms): 562 to 1,047 s each on 16 vCPUs (AMD EPYC, Intel Xeon).", "HSE06 levels in VASP, 4 runs (99 to 100 atoms): 127 to 172 s each on 16 vCPUs (AMD EPYC, Intel Xeon).", "r²SCAN optical spectrum in VASP, 4 runs (99 to 100 atoms): 271 to 669 s each on 16 vCPUs (AMD EPYC, Intel Xeon)."]}